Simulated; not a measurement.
{"formula": "Ba4O3F2", "space_group": "C2/m", "property": "lattice thermal conductivity", "of": {"temperature_K": 300}, "method": {"name": "the phonons' Boltzmann equation with three-phonon, four-phonon and isotope scattering, and wave-like tunnelling between branches, on forces from r²SCAN", "program": "The DFT code, phono3py 4.13 and FourPhonon 1.3, with our own scripts for the force constants", "known_error": "In our test of r²SCAN near 300 K on 7 crystals with such strongly damped phonons, it was typically a factor of 1.4 from the measured value, and mostly too low."}, "notes": ["The crystal is taken as perfectly ordered, and any mixing of its elements on one kind of site, as in a solid solution, would usually lower the conductivity, and greatly if their masses differ widely.", "The conductivity is a mean over directions, for the perfect lattice as it is at 0 K, whether or not that survives to this temperature.", "The force constants were fitted to the forces in 158 randomly displaced supercells, with Born charges found by perturbation theory with r²SCAN.", "The strongest bonds set the cubic forces' share, which says little of a loosely held atom.", "The carriers' medians are weighted by the heat that each mode carries, and that of the free path needn't be the product of the other two. These medians follow whichever modes still carry the heat, so more scattering can raise them.", "Branches are counted from the lowest at each wavevector.", "The phonons' mesh has 1,050 wavevectors, and a listed mode's share of the heat is that of all its equivalent wavevectors together. The modes nearest Γ also stand for the longer waves that the mesh misses, so their shares, and those of the lowest frequencies, depend on the mesh.", "Tunnelling between branches is in the conductivity, and is left out of the shares of the heat and of the medians.", "An element's sites are numbered in the order in which the structure lists them.", "Wavevectors q are in the reciprocal axes of the conventional cell.", "The remaining notes are on the crystal's structure and ground state.", "The gap in r²SCAN is typically 20 to 30% too narrow, by our tests."], "caution": "Some of these results are doubtful; see the notes after them.", "structure": {"cell": {"a": 13.149, "b": 3.882, "c": 9.948, "beta": 123.81}, "sites": [["Ba", "4i", 0.2326, 0, 0.2945], ["Ba", "4i", 0.4108, 0, 0.1117], ["O", "2a", 0, 0, 0], ["O", "4i", 0.2096, 0, 0.8254], ["F", "4i", 0.3627, 0, 0.6178]], "relaxed_in": "r²SCAN", "starting_structure": "a calculated one from the Alexandria database"}, "values": {"conductivity_W_per_m_K": 1.6, "conductivity_by_axis_W_per_m_K": {"a": 1.4, "b": 2.1, "c": 1.4}, "principal_conductivities_W_per_m_K": [1.2, 1.5, 2.1], "isotopically_pure_conductivity_W_per_m_K": 1.6, "conductivity_in_100_nm_grains_W_per_m_K": 1.3, "conductivity_by_axis_within_one_100_nm_grain_W_per_m_K": {"a": 1.1, "b": 1.8, "c": 1.1}, "frequency_below_which_heat_is_carried_in_100_nm_grains_cm-1": {"50%": 55, "90%": 191}, "percent_of_heat_by_the_lowest_three_branches_in_100_nm_grains": 52, "lattice_thermal_diffusivity_mm2_per_s": 0.96, "isochoric_heat_capacity_MJ_per_m3_K": 1.65, "heat_carriers": {"median_free_path_nm": 9.3, "median_speed_km_per_s": 1.8, "median_lifetime_ps": 5.0, "percent_of_heat_capacity_that_carries_half_the_heat": 1.6}, "frequency_below_which_heat_is_carried_cm-1": {"50%": 40, "90%": 129}, "percent_of_heat_by_frequency_cm-1": {"0 to 50": 57, "50 to 100": 29, "100 to 150": 5, "150 to 200": 1, "200 to 250": 1, "250 to 300": 2, "over 300": 5}, "percent_of_heat_by_branch": {"1": 22, "2": 22, "3": 17, "4": 6, "5": 4, "6": 5, "7 to 27": 23}, "modes_that_carry_the_most_heat": [{"branch": 2, "at": "q = (0, 0, 1/7)", "equivalent_wavevectors": 2, "frequency_cm-1": 10, "speed_km_per_s": 1.7, "lifetime_ps": 200, "percent_of_heat": 2.9}, {"branch": 3, "at": "q = (1/5, 0, 0)", "equivalent_wavevectors": 2, "frequency_cm-1": 22, "speed_km_per_s": 3.6, "lifetime_ps": 38, "percent_of_heat": 2.5}, {"branch": 3, "at": "q = (1/5, 0, −1/7)", "equivalent_wavevectors": 2, "frequency_cm-1": 23, "speed_km_per_s": 4.0, "lifetime_ps": 31, "percent_of_heat": 2.5}, {"branch": 1, "at": "q = (0, 1/15, 0)", "equivalent_wavevectors": 2, "frequency_cm-1": 10, "speed_km_per_s": 1.8, "lifetime_ps": 140, "percent_of_heat": 2.5}, {"branch": 2, "at": "q = (1/5, 1/15, −1/7)", "equivalent_wavevectors": 4, "frequency_cm-1": 18, "speed_km_per_s": 2.2, "lifetime_ps": 44, "percent_of_heat": 1.9}, {"branch": 2, "at": "q = (1/5, 1/15, 0)", "equivalent_wavevectors": 4, "frequency_cm-1": 19, "speed_km_per_s": 2.2, "lifetime_ps": 42, "percent_of_heat": 1.8}, {"branch": 1, "at": "q = (0, 0, 1/7)", "equivalent_wavevectors": 2, "frequency_cm-1": 9, "speed_km_per_s": 1.6, "lifetime_ps": 110, "percent_of_heat": 1.4}, {"branch": 3, "at": "q = (0, 1/15, 1/7)", "equivalent_wavevectors": 4, "frequency_cm-1": 31, "speed_km_per_s": 3.7, "lifetime_ps": 11, "percent_of_heat": 1.3}], "heat_capacity_weighted_anharmonic_linewidth_percent_of_frequency": 6.9, "cubic_forces_at_classical_thermal_displacements_percent_of_harmonic": 21, "four_phonon_percent_of_heat_carrying_phonons_scattering": 14, "tunnelling_percent_of_conductivity": 16}, "ground_state": {"method": "r²SCAN", "program": "dft", "energy_above_hull_meV_per_atom": 60, "magnetic_order": "none"}, "notes_on_the_results": {"notes": ["The direction of the lowest principal value lies 24° from the normal to b and c.", "The conductivity would be 15% higher without four-phonon scattering, and 1% lower in the relaxation-time approximation.", "Our own correction for the longest sound waves, which phono3py's mesh samples poorly, gives 9% of the conductivity.", "The grains' walls are taken to scatter every phonon. The conductivity in grains includes 0.26 W/(m K) of tunnelling, which was calculated again with the walls' scattering added to the modes' widths. The values by axis within one grain include tunnelling.", "Tunnelling isn't calculated again for the mean values without four-phonon scattering and with one isotope of each element, but is held at 0.26 W/(m K).", "By the fitted force constants, the lowest optical mode at Γ is 50 cm⁻¹, with 97% of its kinetic energy on Ba (68% on Ba1 and 29% on Ba2); and the lowest mode of the waves that double the cell, at q = (0, 0, 1/2), is 24 cm⁻¹, moving the atoms mostly along b, with 92% of its kinetic energy on Ba (64% on Ba2 and 28% on Ba1). Under 40 cm⁻¹ the fit can be off by tens of cm⁻¹, and can hide a weak instability. A mode can be low because its atoms are heavy, so these shares needn't show which atom is held most loosely.", "At 300 K its phonons are strongly damped. Heat then also shifts their frequencies, which is left out, and can change the value by a third or more.", "A separate calculation of its harmonic spectrum, by frozen waves, found no imaginary mode at its own wavevectors."]}, "run_times": {"this_property": ["Drawing of randomly displaced supercells: 2 s on 4 vCPUs (AMD EPYC).", "r²SCAN single point, 146 runs: from 12 s (36 atoms, 4 k-points) to 26 s (36 atoms, 8 k-points) on 4 vCPUs (AMD EPYC), summing to 41 min.", "r²SCAN single point, 16 runs (45 atoms): from 8 s (6 k-points) to 12 s (8 k-points) on 16 vCPUs (AMD EPYC), summing to 2.7 min.", "r²SCAN DFPT permittivity and Born charges with their ground state (9 atoms, 48 k-points, further k-points of its own for the field's response): 10 s on 16 vCPUs (AMD EPYC).", "phono3py and FourPhonon, phonon Boltzmann transport with three-phonon scattering and randomly sampled four-phonon processes, after a fit of force constants to given forces (9 atoms, 1,050 three-phonon q-points): 4.8 min on 16 vCPUs (Intel Xeon).", "Together these used 4.8 vCPU-hours."]}}